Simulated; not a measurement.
{"material": "amorphous Hf₆₄Zr₃₆ oxide", "nominal_atomic_percent": {"Hf": 21.33, "O": 66.67, "Zr": 12.0}, "how_its_cells_were_made": "The learned potential PET-MAD-S 1.6 cooled 6 melts of about 100 atoms (starting temperature 4300 to 4500 K) at 95 to 290 K/ps, with its pressure corrected to DFT's, to 45% of their starting temperature, and then to 300 K in a few ps. VASP, in r²SCAN+rVV10 without spin, then relaxed each glass's atoms and volume at 0 K. Springs kept the hot anions from pairing. So fast a quench leaves more disorder than a real glass has, and the composition may really crystallise or unmix.", "cell": "Number 6 of 6. One cell's values scatter about the glass's.", "atoms_in_the_cell": {"Hf": 22, "O": 68, "Zr": 12}, "structure": {"method": "A learned potential's quench, last relaxed in r²SCAN+rVV10 by our DFT code.", "cubic_cell_side_angstrom": 10.77, "positions_angstrom": {"Hf": [[5.75, 9.22, 2.83], [0.18, 6.48, 9.45], [5.96, 2.63, 0.25], [0.64, 3.2, 7.9], [0.0, 9.18, 0.64], [9.52, 7.35, 6.14], [2.58, 7.42, 0.61], [0.57, 6.66, 3.35], [4.03, 5.82, 3.55], [8.86, 0.95, 9.11], [5.76, 6.55, 0.24], [7.72, 6.87, 3.48], [0.47, 10.02, 7.23], [3.26, 0.09, 1.46], [2.18, 1.79, 5.59], [8.13, 0.7, 2.27], [8.15, 7.8, 9.04], [10.49, 3.86, 4.75], [5.1, 0.88, 4.91], [6.17, 9.45, 7.02], [3.18, 4.64, 9.66], [6.7, 3.78, 3.58]], "O": [[0.41, 1.94, 4.48], [9.91, 5.05, 10.47], [1.82, 5.73, 10.55], [10.46, 10.74, 10.15], [7.15, 2.55, 2.04], [4.62, 9.8, 5.71], [9.58, 7.89, 10.43], [4.14, 7.31, 10.04], [6.78, 0.37, 6.2], [1.59, 3.71, 6.0], [1.71, 1.28, 2.16], [3.98, 6.31, 1.54], [5.07, 7.66, 7.11], [1.58, 8.01, 9.64], [3.87, 10.31, 3.36], [1.19, 8.85, 3.57], [8.6, 3.28, 4.42], [9.59, 7.5, 3.8], [7.85, 2.34, 8.04], [2.06, 3.34, 0.54], [2.26, 4.68, 3.23], [7.7, 3.62, 10.49], [4.44, 1.78, 1.39], [4.84, 4.01, 2.74], [6.3, 2.58, 5.14], [7.52, 1.05, 10.74], [3.92, 1.42, 6.64], [1.32, 1.34, 7.45], [0.65, 7.24, 1.45], [2.34, 6.78, 4.4], [7.28, 6.03, 9.73], [9.24, 6.14, 8.07], [3.34, 5.91, 8.1], [0.16, 5.91, 5.46], [10.3, 8.3, 7.92], [10.36, 4.84, 2.93], [6.47, 7.4, 1.9], [9.77, 3.41, 6.7], [7.75, 5.12, 2.29], [2.43, 0.77, 10.39], [3.53, 2.05, 4.15], [7.66, 9.99, 8.78], [2.36, 9.97, 8.11], [8.88, 0.61, 4.22], [6.5, 8.23, 10.1], [9.96, 10.23, 2.11], [2.67, 3.02, 8.68], [6.35, 0.36, 3.38], [4.38, 7.86, 3.66], [8.08, 6.1, 5.39], [7.61, 7.95, 7.03], [6.92, 8.48, 4.31], [6.07, 5.69, 4.17], [9.61, 0.52, 7.26], [4.72, 9.57, 0.9], [0.95, 5.19, 8.08], [1.97, 9.35, 1.05], [10.22, 9.25, 5.6], [4.13, 5.39, 5.64], [4.86, 9.85, 8.57], [5.17, 1.34, 9.68], [5.01, 4.42, 10.52], [1.65, 10.56, 5.43], [7.27, 9.85, 1.45], [6.63, 4.75, 7.46], [2.22, 7.89, 6.6], [10.33, 2.52, 9.45], [9.79, 2.17, 1.46]], "Zr": [[3.02, 3.06, 2.37], [2.27, 5.77, 6.36], [6.2, 10.22, 10.36], [2.91, 8.83, 4.7], [3.41, 8.19, 8.29], [10.74, 10.52, 4.04], [3.41, 0.92, 8.57], [0.79, 1.8, 0.34], [8.19, 1.84, 5.97], [6.09, 6.13, 6.25], [9.13, 4.08, 1.23], [8.16, 4.42, 8.68]]}}, "density": {"method": "The volume that VASP's r²SCAN+rVV10 gave after the learned potential's quench.", "known_error": "It was 4% from the measured density (root mean square) in 45 oxide glasses and dense films.", "g_per_cm3": 8.12}, "thermal_conductivity": {"method": "Calculated by the harmonic theory of Allen and Feldman, in r²SCAN+rVV10 without spin, by our plane-wave PAW DFT code. That relaxed the cell's atoms again at its volume, to 0.003 eV/Å, and found its force constants by perturbation theory, at 500 eV and Γ. They were interpolated to 4×4×4 wavevectors, with the long-ranged forces of the Born charges. A mode's diffusivity sums its couplings to the others by the heat flux, and we gave that sum's delta function a Gaussian's standard deviation of 1.1 meV, which is four spacings of the lower half of the modes. The modes have Bose–Einstein statistics, and the structure is frozen at every temperature. Anharmonicity, the long free paths of sound waves, any electrons' heat and a film's interfaces are left out.", "known_error": "It usually reads low, and it failed its check on films. For about 55 bulk oxide glasses at room temperature, it gave a median 0.8 of the measured value, and 0.65 to 1.1 for eight in ten. About a quarter of those were measured as diffusivities, which we multiplied by our own heat capacities. For 19 oxide and nitride films the median was 0.8 too, but that range was 0.5 to 1.6, and it predicted the changes between one laboratory's films no better than assuming none. In–Zn and In–Ga–Zn oxides read 0.45 to 0.75, and no oxide of Hf or Zr could be checked. Other temperatures are nearly unchecked, and the cold values can be much lower still, as Si₃N₄'s was at 100 K.", "at_300_k_w_per_m_k": 0.889, "along_x_y_and_z_at_300_k_w_per_m_k": [0.915, 0.931, 0.822], "by_temperature_w_per_m_k": {"100 K": 0.421, "150 K": 0.594, "200 K": 0.726, "250 K": 0.821, "300 K": 0.889, "400 K": 0.974, "500 K": 1.02, "600 K": 1.05}}, "dielectric_response": {"method": "Perturbation theory in r²SCAN+rVV10 by our DFT code, on a shifted 2×2×2 mesh, with the ions' part from the harmonic modes at Γ. One soft mode can dominate that part in a cell.", "known_error": "These weren't themselves checked against measurements. In 356 oxide cells both constants were a median 2% above those of a method in VASP, whose static constant erred by about 25% against measured oxides. That one was 1.6 to 1.8 times too high for five of nine films with much La or Zr, and only 0.4 to 0.6 of the four highest measured constants, those of Nb₂O₅, SrTa₂O₆, LaLuO₃ and a bismuth borate.", "electronic_dielectric_constant": 4.57, "static_dielectric_constant": 21.4, "mean_born_charges_e": {"Hf": 5.07, "O": -2.56, "Zr": 5.21}}, "notes_on_the_results": {"remarks": ["2 of the 6 melts showed Bragg peaks at first, and ended amorphous only when cooled again, faster."]}, "run_times": ["r²SCAN+rVV10 relaxation, perturbation theory with a field and Allen–Feldman sums in our DFT code (102 atoms): 892 s on 16 vCPUs (AMD EPYC)."]}